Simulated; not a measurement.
{"formula": "Ta2Co2Au", "space_group": "P4/mbm", "property": "optical response and colour of a metal", "method": {"name": "r²SCAN", "program": "dft", "known_error": "In our tests on 21 metals, its reflectance near 633 nm missed the measured one by 4 percentage points in the median, but by 19 to 28 in copper, TiN and AuAl₂, and in an earlier test by 38 in VN."}, "notes": ["The spectrum is that of independent particles, without local fields or spin–orbit coupling. The free electrons' damping isn't calculated, but taken as 0.1 eV. The transitions between bands are smeared by 0.1 eV, and their lifetimes, which would smooth peaks and dips, are left out.", "A reflectance is a flat surface's at normal incidence, and the colour is that of its mirror reflection in daylight. They and ε are means over polarisations. The film is free-standing and has that mean ε, and the sunlight is AM1.5G. The sphere is far smaller than the wavelength, and a value for a range is a mean over photon energy. The dip is the lowest clear local minimum from 390 to 750 nm, and its place is only rough.", "r²SCAN puts the filled d bands of Au too high, so any transitions from them begin too low, in a true metal by some tenths of an eV. These are the figures of the magnetic order that is given, and can change much with that order. The plasma energy and colour can be far off if the moments are false.", "The lowest plasmon is taken as the first energy at which ε₁ rises through zero with an ε₂ under 2, or under 5 if that zero is sharp. The strongest peak of energy loss can lie far higher. Over 8 eV ε₁ often grazes zero, so the plasmon can be many eV wide, and another zero could have counted. Its energy hasn't been tested against measurement.", "The remaining notes are on the crystal's structure and ground state.", "r²SCAN puts the magnetic metals Cr, Fe and Co too low in energy beside many of their compounds, so one that has been made can seem unstable, most of all where that element is among its competing phases.", "r²SCAN can give a metal moments that are too large, or that the real one lacks, and can choose the wrong order."], "structure": {"cell": {"a": 6.954, "c": 3.022}, "sites": [["Ta", "4g", 0.1667, 0.6667, 0], ["Co", "4h", 0.3697, 0.8697, 0.5], ["Au", "2b", 0, 0, 0.5]], "relaxed_in": "r²SCAN", "starting_structure": "a calculated one from the Open Quantum Materials Database"}, "values": {"unscreened_plasma_energy_of_free_electrons_eV": 3.08, "least_unscreened_plasma_energy_over_polarisations_eV": 2.55, "polarisation_of_plasmon_and_onset": "along c", "lowest_plasmon_eV": 16.41, "interband_onset_eV": null, "reflectance_percent": {"450 nm": 52, "550 nm": 53, "633 nm": 50, "650 nm": 50}, "permittivity_at_633_nm": {"ε1": 14, "ε2": 22}, "dip_in_reflectance": {"wavelength_nm": 740, "reflectance_percent": 48}, "interband_ε2": {"0.5 eV": 52, "0.75 eV": 34, "1 eV": 29, "1.25 eV": 27, "1.5 eV": 21, "2 eV": 23, "3 eV": 22, "5 eV": 13}, "colour_CIELAB": {"L*": 77, "a*": -1, "b*": 0, "C*": 1}, "sunlight_absorbed_by_an_opaque_piece_percent": 46, "daylight_through_a_10_nm_film_percent": 18, "width_of_hyperbolic_range_eV": 0.0, "absorption_of_a_small_sphere_in_water_um2_per_um3": {"400 to 700 nm": 8.9, "700 to 1350 nm": 4.6}, "mean_interband_ε2_from_800_to_2500_nm": 31}, "ground_state": {"method": "r²SCAN", "program": "dft", "energy_above_hull_meV_per_atom": 31, "magnetic_order": "antiferromagnetic"}, "notes_on_the_results": {"notes": ["The free electrons' plasma energy is 3.08 eV (2.6 across c and 3.9 along c). The plasmon is given for light polarised along c, where the crystal conducts best. That polarisation's ε₁ first rises through zero at 1.06 eV, but with an ε₂ of 26 that is too damped to count as a plasmon. The lowest zero that is sharp, or has little loss, is the plasmon at 16.41 eV.", "Up to 8 eV, the mean ε₂ of the transitions between bands has a local peak of 25 at 2.2 eV. For light polarised along c, the ε₂ of the transitions between bands is already over 1 at 0.3 eV, the lowest energy that is looked at, so no onset is given. A clear window, in which it stays under 1 just above the plasmon, is looked for only where the plasmon lies under 5 eV.", "The absorption of a small sphere of it in water has no strong, clear peak between 0.5 and 5 eV, but rises to 41 μm² per μm³ by 5 eV. The sphere's plasmon needs ε₁ near −3.5 and a small ε₂.", "From 0.53 eV to 1.05 eV, ε₁ is negative for one polarisation and positive for another, and that is the widest of several such stretches. But to count as hyperbolic it has to be larger in size than ε₂ in both, and no such range is 0.05 eV wide. Within that stretch it comes nearest at 0.84 eV, where ε is 14 + 29i across c and −16 + 34i along c."]}, "run_times": {"this_property": ["r²SCAN single point with independent-particle optics (10 atoms, 550 k-points, 275-point k-mesh for the optics, 168 bands, k·p interpolation between the k-points, spin-polarised): 67 s on 16 vCPUs (AMD EPYC)."]}}